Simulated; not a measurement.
{"formula": "BaSnSb2", "space_group": "I4/mcm", "property": "Mössbauer parameters", "of": {"nucleus": "121Sb"}, "method": {"name": "r²SCAN+rVV10", "program": "dft", "known_error": "In our tests its isomer shifts missed 16 measured ones by 0.5 mm/s on average, and its quadrupole couplings missed 83 measured ones of various elements, three of them Sb's, by 10% in the median."}, "notes": ["The parameters are for atoms at rest. Velocities are for the γ ray of 37.13 keV. The coupling is eQVzz, for the ground level's tabulated quadrupole moment Q of −543 mb (Stone, IAEA, INDC(NDS)-0833, 2021).", "The isomer shift is against InSb, from the density at the nucleus by a straight line that is fitted to the measured shifts of 16 sites. In our tests that line put InSb itself at +0.47 mm/s, and not at zero. How well it ranks similar crystals hasn't been tested.", "Spin–orbit coupling is left out, which can move the gradients at and beside Sn and Sb. In our tests it moved some heavy elements' by next to nothing, and Bi's in Bi₂Se₃ by over half."], "values": {"sites": {"Sb": {"isomer_shift_mm_per_s": -0.5, "quadrupole_coupling_mm_per_s": 16.57, "Vzz_1e21_V_per_m2": -37.8, "asymmetry": 0.43, "Vzz_axis": "at right angles to c"}}}, "structure": {"cell": {"a": 8.455, "c": 7.487}, "sites": [["Ba", "4a", 0, 0, 0.25], ["Sn", "4b", 0, 0.5, 0.25], ["Sb", "8h", 0.1828, 0.6828, 0]], "relaxed_in": "r²SCAN+rVV10", "starting_structure": "a calculated one from the Alexandria database"}, "ground_state": {"method": "r²SCAN+rVV10", "program": "dft", "energy_above_hull_meV_per_atom": 7, "magnetic_order": "none"}, "notes_on_the_results": {"notes": ["By Löwdin's projections, Sb's valence shell holds 1.62 s and 3.57 p electrons, of which the p orbital along the axis of Vzz holds 1.45 electrons, and the two across it 1.06 each on average. These counts move charge from anions to cations, so they compare only between sites with like neighbours, and to about 0.03 electron. In our tests such counts followed large changes of a gradient, but not always those of about 10%. In a few test crystals an s electron was worth about −19 mm/s of shift, and a p electron +1."]}, "run_times": {"this_property": ["r²SCAN+rVV10 single point with electric field gradients, 2 runs (8 atoms): 10 s (9×9×9 k-mesh) and 23 s (1,536 k-points) on 16 vCPUs (AMD EPYC).", "r²SCAN+rVV10 single point (8 atoms, 7×7×7 k-mesh): 26 s on 4 vCPUs (AMD EPYC).", "Together these used 11 vCPU-minutes."]}}